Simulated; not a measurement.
{"fragment": "Al(C2H5)3", "formula": "AlC6H15", "covered_by": "I*, 9 in the cell, or 6.2 a nm²", "face": "θ-CuAl₂(001)", "about": "Part of a network of reactions for the thermal atomic layer deposition of CuAl2 on itself. The slab was cut from the crystal at rev-vdW-DF2's lattice (a = 6.044, c = 4.870 Å), and is 7.1 Å thick, with its lowest 55% of atoms held and Al outermost. In rev-vdW-DF2 it had the lowest surface energy of 29 endings of 9 low-index faces that aren't polar, each in its smallest cell, at chemical potentials midway between those of the film's equilibria with its two neighbouring solids. In rev-vdW-DF2's tests of this slab with Cl, CO and an adatom, a finer k-mesh than the energies' moved an energy of adsorption by up to 0.07 eV (5.8%), a wider cell (where the site was the same) by 0.02 eV (1.8%), and more held layers by 0.10 eV (8.0%), where the percentages are of those energies' mean size. The film is taken to be this form of the crystal, though it may grow in another, or be amorphous.", "method": "Plane-wave PAW DFT in our DFT code. rev-vdW-DF2 made the structures and vibrations, from starts that learned potentials proposed, and r²SCAN+rVV10, optB88-vdW and RPBE are single points on those structures. optB88-vdW is close kin to rev-vdW-DF2, so their agreement shows little. RPBE has no dispersion, so it binds large fragments too weakly, to the slab and to each other. A star marks what is adsorbed. Energies are electronic, with no zero-point energy unless they say so. PET-MAD ran with D3 dispersion. The slab is Al64Cu24, with its lowest 48 atoms held, in a cell of 1.46 nm² by 27.5 Å, with a dipole correction. Its k-mesh is 3×3 for structures and 3×3 for energies, which are extrapolated from a Gaussian smearing of 0.2 eV. Each energy had a search for lower electronic states. rev-vdW-DF2's also tested for a magnet, and the other methods have spin only where it found one. In a bond or a structure the slab's atoms are marked (s) and the layer's (l), and z is from the slab's highest atom under the layer alone. Atoms count as bonded within 1.22 times the sum of their covalent radii plus 0.1 Å, and hollows of different stacking aren't told apart. Wavenumbers are with the slab held still, so by the reduced mass the stretch of a bond to one of its atoms is too low, by up to about half where that atom is much the lighter. The layer is held still too, so the stretch of a heavy atom's bond to one of its light atoms can be several times too low. The layer's copies are spectators, and whatever the equation names is added to them. Every structure has that same count, which stay whole on the slab but are arranged anew, and its energy is taken against the layer alone, as its own search arranged it, which needn't be the lowest way. What is added can squeeze the spectators into the rest of a small cell, which can cost more than on a wide face at this coverage. Only a metal atom that is added, bare or in a complex, may bond to spectators, and not if one of its ligands is their like. Any other bond to one counts as another species, and so as another step. Whether such a layer would form, or last at a process's temperature, isn't tested here.", "the_layer_alone_in_rev-vdW-DF2": {"copies_by_their_bonds": {"I to 1 Al": 5, "I to 2 Al": 4}}, "known_errors": ["Against 9 binding energies of H, O and small molecules on Ru, Rh and Ir, derived from measurements, the mean absolute error was 0.33 eV (29% of the mean size) in rev-vdW-DF2, 0.49 (43%) in r²SCAN+rVV10, 0.33 (29%) in optB88-vdW and 0.29 (25%) in RPBE. In rev-vdW-DF2, all of them were too strong. RPBE's error is mostly that of NH₃ and two alkanes, which it binds too weakly or not at all. In rev-vdW-DF2, 7 differences between them of over 0.2 eV (0.61 on average) were 25% off, and 100% had the right sign. So rev-vdW-DF2 missed our pass mark (0.2 eV and 25%, with differences under 50% off and 85% right in sign). Trends between faces are barely tested. No measured case had a halogen, a precursor or a large ligand, or was on Mo or a compound.", "In all 26 whole reactions that were checked against tabulated enthalpies (of metal halides, carbonyls and RuO₄), all four methods put the way from the gaseous precursor to the film too far uphill, by a mean 1.6 to 1.9 eV a molecule (47% to 57% of the mean size). Their spread doesn't show this error, and how it's shared among the steps is unknown.", "That check is of clean faces. Among spectators only two values were checked, water's binding among O on Ru and CO's barrier to burning among O on Rh (with 0.44 of a layer, against the measured 0.5), and the mean absolute error was 0.18 eV (20% of the mean size) in rev-vdW-DF2, 0.33 (37%) in r²SCAN+rVV10, 0.18 (21%) in optB88-vdW and 0.27 (30%) in RPBE. These are too few for a pass.", "A lower arrangement may exist. A fragment that is no step's reactant has seldom had such a start.", "Of 161 random states and tops on covered faces, a search twice as long from another seed found one lower by over 0.1 eV for 29 (18%), by 1.12 eV at most, and only a higher one for 25. It found one for 1 of the 2 that had none.", "In 14 random cases with no spin in the narrower cells, VASP's r²SCAN+rVV10 gave the saddles' heights over their two ends within 0.008 eV of this program's on average (1.0% of their mean size), and 0.04 eV at worst."], "search": "The learned potential PET-MAD relaxed 112 starts, and then 144 changes to the lowest. The starts brought the free molecule down onto the layer or into a hole in it, or took its poses from the clean face, so a lower form may lie behind a barrier. Some were set aside, as a spectator rose out of contact with the slab (10 starts); two spectators came within bonding distance (1 start); one of the slab's atoms left its site (1 start). Another learned potential relaxed the lowest again. DFT relaxed 5 of the proposed structures.", "reaction": "Al(C2H5)3(g) → Al(C2H5)3*", "its_energy_eV": {"covered": {"rev-vdW-DF2": -0.64, "r²SCAN+rVV10": -0.7, "optB88-vdW": -0.83, "RPBE": 0.27, "range": "1.10 eV, 180% of their mean size (0.19 eV without RPBE)", "signs": "differ, but only by RPBE's"}, "clean": {"rev-vdW-DF2": -1.23, "r²SCAN+rVV10": -1.34, "optB88-vdW": -1.29, "RPBE": -0.02}}, "rise_from_the_clean_face_eV": {"rev-vdW-DF2": 0.58, "r²SCAN+rVV10": 0.64, "optB88-vdW": 0.46, "RPBE": 0.28, "range": "0.36 eV, 73% of their mean size (0.18 eV without RPBE)", "signs": "agree"}, "entrance": {"about": "A rough estimate of what it costs to get through the layer. PET-MAD pressed the molecule through the layer onto the slab and lifted it off in several ways, and DFT relaxed only the highest point of the lowest one or two, with the height of its centre held and springs that keep its bonds from stretching far, which can raise it. A point whose layer then moved by over 0.8 Å is passed over, so the easiest way in may be lower. It lay 2.2 Å from the slab. That is no saddle, it includes any rearranging of the layer, and the factor has no entropy. The layer moved by up to 0.4 Å in that relaxation, so a point further in may lie higher.", "above_the_free_molecule_eV": {"rev-vdW-DF2": 0.91, "r²SCAN+rVV10": 0.71, "optB88-vdW": 0.93, "RPBE": 3.25, "range": "2.54 eV, 175% of their mean size (0.22 eV without RPBE)", "signs": "agree"}, "°C": [200, 300, 400], "log10_Boltzmann_factor": {"rev-vdW-DF2": [-9.7, -8.0, -6.8], "r²SCAN+rVV10": [-7.6, -6.3, -5.3], "optB88-vdW": [-9.9, -8.2, -7.0], "RPBE": [-34.6, -28.6, -24.4], "range": [27.0, 22.3, 19.1], "range_without_RPBE": [2.3, 1.9, 1.7]}}, "in_rev-vdW-DF2": {"bonded": "it lies clear of the slab; Al to a spectator's I", "bonded_on_the_clean_face": "Al to 2 Al; C to 1 Al", "bonds_to_the_slab_Å": "none, and the nearest contact is 4.55 Å", "own_bonds_Å": {"Al1–C2": 1.99, "C2–C5": 1.54, "Al1–C9": 1.98, "C9–C12": 1.54, "Al1–C16": 1.99, "C16–C19": 1.54}, "bader_charge_e": -0.05, "bader_charges_e": {"Al1": 2.21, "C2": -0.65, "C5": 0.03, "C9": -0.66, "C12": 0.03, "C16": -0.66, "C19": 0.03}, "work_function_eV": {"the_layer_alone": 4.96, "with_it": 5.15}, "wavenumbers_cm-1": "24 36 44 63 71 73 87 96 97 104 118 142 182 206 218 250 298 305 458 527 544 598 624 639 883 886 908 923 933 937 976 988 993 1165 1171 1175 1209 1212 1215 1360 1361 1363 1390 1392 1397 1443 1444 1446 1454 1455 1456 2881 2887 2896 2909 2911 2913 2915 2922 2929 2952 2961 2963 2979 2980 2981", "to_the_nearest_spectators_Å": ["Al1–I(l) 3.11", "H18–I(l) 3.19", "H18–I(l) 3.20"], "structure_Å": "Al1 0.00 0.00 5.31; C2 1.81 0.83 5.36; H3 1.84 1.47 6.26; H4 1.92 1.54 4.52; C5 2.99 -0.15 5.39; H6 3.00 -0.81 4.50; H7 2.95 -0.81 6.27; H8 3.97 0.36 5.42; C9 -0.19 -1.89 5.88; H10 0.61 -2.49 5.42; H11 0.03 -1.91 6.96; C12 -1.56 -2.55 5.62; H13 -1.79 -2.59 4.54; H14 -1.60 -3.59 5.99; H15 -2.38 -2.00 6.10; C16 -1.58 1.21 5.18; H17 -2.47 0.69 5.59; H18 -1.81 1.37 4.11; C19 -1.40 2.57 5.87; H20 -2.27 3.23 5.74; H21 -1.24 2.46 6.96; H22 -0.52 3.11 5.48; I(l) 0.60 -0.74 2.35; I(l) -0.30 3.42 2.18; I(l) -3.41 -0.78 2.36"}, "notes": ["Al(C2H5)3* is bound differently on the clean face (Al to 2 Al; C to 1 Al), so the two faces' values are of unlike states."], "run_times": ["a search for a fragment's layers with the learned potential PET-MAD (104 atoms): 2,103 s on 16 vCPUs (AMD EPYC).", "anneals by molecular dynamics, and relaxations with a learned potential, and not DFT (97 atoms): 159 s on one shared H100.", "relaxations with a learned potential, and not DFT, 2 runs (97 to 119 atoms): 1 to 4 s each on one shared H100.", "rev-vdW-DF2 relaxation of a slab in our DFT code, 10 runs (97 to 119 atoms): 138 to 1,072 s each on 16 vCPUs (AMD EPYC, Intel Xeon).", "rev-vdW-DF2 single point on a slab in our DFT code, with a search for lower electronic states, 5 runs (97 to 119 atoms): 39 to 459 s each on 16 vCPUs (AMD EPYC).", "a search for a fragment's poses with the learned potential PET-MAD (110 atoms): 2,764 s on 16 vCPUs (AMD EPYC).", "a search for a fragment's poses among spectators with the learned potential PET-MAD (119 atoms): 3,514 s on 16 vCPUs (Intel Xeon).", "r²SCAN+rVV10 single point on a slab in our DFT code, with a search for lower electronic states, 3 runs (97 to 119 atoms): 157 to 589 s each on 16 vCPUs (AMD EPYC, Intel Xeon).", "optB88-vdW single point on a slab in our DFT code, with a search for lower electronic states, 3 runs (97 to 119 atoms): 40 to 210 s each on 16 vCPUs (AMD EPYC, Intel Xeon).", "RPBE single point on a slab in our DFT code, with a search for lower electronic states, 3 runs (97 to 119 atoms): 50 to 165 s each on 16 vCPUs (AMD EPYC, Intel Xeon).", "rev-vdW-DF2 force constants of an adsorbate by finite differences in our DFT code, 4 runs (119 atoms): 1,040 to 1,794 s each on 16 vCPUs (AMD EPYC, Intel Xeon).", "rev-vdW-DF2 relaxation with a molecule's height held in our DFT code, with the learned potential PET-MAD choosing the steps, 2 runs (119 atoms): 228 to 585 s each on 16 vCPUs (AMD EPYC, Intel Xeon)."]}